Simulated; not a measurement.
{"formula": "CaIrZn11", "space_group": "C2/m", "property": "Mössbauer parameters", "of": {"nucleus": "193Ir"}, "method": {"name": "r²SCAN", "program": "dft", "known_error": "These runs use's own PAW data, which differ from the ground state's."}, "notes": ["Spin–orbit coupling is left out, which can move the gradients at and beside Ir. In our tests it moved some heavy elements' by next to nothing, and Bi's in Bi₂Se₃ by over half."], "values": {"sites": {"Ir": {"isomer_shift_mm_per_s": -0.45, "quadrupole_splitting_mm_per_s": -0.28, "Vzz_1e21_V_per_m2": -1.73, "asymmetry": 0.5, "Vzz_axis": "along b"}}}, "structure": {"cell": {"a": 5.091, "b": 12.697, "c": 6.664, "beta": 111.6}, "sites": [["Ca", "2a", 0, 0, 0], ["Ir", "2c", 0, 0, 0.5], ["Zn", "2d", 0, 0.5, 0.5], ["Zn", "4e", 0.25, 0.25, 0], ["Zn", "8j", 0.1135, 0.3878, 0.2196], ["Zn", "8j", 0.1599, 0.1746, 0.3571]], "relaxed_in": "r²SCAN", "starting_structure": "a calculated one from the Alexandria database"}, "ground_state": {"method": "r²SCAN", "program": "dft", "energy_above_hull_meV_per_atom": 33, "magnetic_order": "none"}, "notes_on_the_results": {"notes": ["The parameters are for atoms at rest. Velocities are for the γ ray of 73 keV. The splitting has the sign of eQVzz, for the ground level's tabulated quadrupole moment Q of +751 mb (Stone, IAEA, INDC(NDS)-0833, 2021).", "At Ir, a coarser mesh of k-points changes the quadrupole splitting by 0.06 mm/s.", "By Löwdin's projections in the DFT code, Ir's d orbitals hold 8.59 electrons, and dxy + dx²−y² − (dxz + dyz)/2 − dz² is −0.01, with z along the axis of Vzz. These counts move charge from anions to cations, so they compare only between sites with like neighbours, and to about 0.03 electron. A positive imbalance makes Vzz more positive, but uneven p orbitals, which aren't counted, often outweigh it.", "The isomer shift is against Ir metal, from the density at the nucleus by a straight line that is fitted to the measured shifts of 7 sites. So few sites make the known error itself unsure, and five of them are complex ions, which we calculated in salts of our own choice."]}, "run_times": {"this_property": ["r²SCAN single point with electric field gradients (13 atoms, 1,029 k-points): 33 s on 16 vCPUs (Intel Xeon).", "r²SCAN single point with electric field gradients on a coarser k-mesh as a check (13 atoms, 450 k-points): 76 s on 4 vCPUs (Intel Xeon).", "r²SCAN single point (13 atoms, 450 k-points): 25 s on 16 vCPUs (AMD EPYC).", "Together these used 21 vCPU-minutes."]}}